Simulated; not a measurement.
{"formula": "Ca2SiO4", "space_group": "Pnma", "property": "core-level shift in X-ray photoemission", "of": {"line": "Ca 2p", "reference": "calcium, in space group 225"}, "method": {"name": "r²SCAN without spin–orbit coupling, with a core electron taken out of one atom in a supercell of 56 atoms, and the valence electrons relaxed (ΔSCF). Our own script subtracts the reference crystal's result", "program": "VASP 6.6.1, with our DFT code and pydefect 0.10.1 for a charged supercell's images", "known_error": "In our tests on 16 lines of oxides with a gap, 11 shifts were 0.4 to 1.5 eV above the measured ones, by 1.1 on average, and the others, which were Ti's and those of the narrow-gap Bi₂O₂Se, were up to 0.8 below them."}, "notes": ["The hole leaves the supercell charged. The screening part includes a correction of +0.77 eV for its periodic images, with the electrons' permittivity of 2.8 that our DFT code gives in r²SCAN.", "Counted from the valence band's top, as the known error's measurements of such crystals are too, a shift tells as much of that top as of the atom's charge. Counted from the Fermi level, as most spectra are, the line would lie higher by up to that top's real distance from the conduction band. The top is r²SCAN's, whose error differs between kinds of state, so a small shift between two crystals with unlike tops may be the functional's.", "The sites of Ca are numbered as the structure lists them, and a value without a site is the mean over its atoms.", "A positive shift is a higher binding energy than the reference's. The initial-state part is from the level's depth in the ground state, and the screening part is positive where the hole is screened less well than in the reference. Satellites, vibrations and surfaces are left out.", "The level's depth is from the crystal's own cell, and the screening part from two runs of the supercell with the same settings, with the hole and without. There the hole's atom is a species of its own, and the others may have softer PAW files.", "The reference was calculated at its measured structure.", "The remaining notes are on the crystal's structure and ground state.", "The gap in r²SCAN is typically 20 to 30% too narrow, by our tests."], "values": {"binding_energy_from_the_valence_band_top_eV": 344.04, "binding_energy_shift_eV": -2.16, "initial_state_part_eV": -5.2, "screening_part_eV": 3.04, "binding_energy_from_the_valence_band_top_by_site_eV": {"Ca1": 343.99, "Ca2": 344.09}, "binding_energy_shift_by_site_eV": {"Ca1": -2.21, "Ca2": -2.11}, "initial_state_part_by_site_eV": {"Ca1": -5.21, "Ca2": -5.18}, "screening_part_by_site_eV": {"Ca1": 3.0, "Ca2": 3.07}, "counted_from": "the valence band's top", "reference_counted_from": "the Fermi level"}, "structure": {"cell": {"a": 11.206, "b": 6.748, "c": 5.075}, "sites": [["Ca", "4a", 0, 0, 0], ["Ca", "4c", 0.2193, 0.25, 0.4903], ["Si", "4c", 0.4036, 0.25, 0.9272], ["O", "4c", 0.0391, 0.25, 0.7028], ["O", "4c", 0.4073, 0.25, 0.2475], ["O", "8d", 0.1623, 0.5555, 0.297]], "relaxed_in": "r²SCAN", "starting_structure": "a measured one from the Crystallography Open Database"}, "ground_state": {"method": "r²SCAN", "program": "our DFT code", "energy_above_hull_meV_per_atom": 0, "magnetic_order": "none"}, "run_times": {"this_property": ["Our DFT code, r²SCAN DFPT permittivity and Born charges with their ground state (28 atoms, 24 k-points, further k-points of its own for the field's response): 17 s on 16 vCPUs (AMD EPYC).", "pydefect, image-charge correction: 3 s on 4 vCPUs (Intel Xeon).", "Its runs, timed or not, include those on its reference."]}}